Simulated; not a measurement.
{"formula": "CaSiO3", "space_group": "P-1", "property": "band gap", "method": {"name": "HSE06, without phonons or spin–orbit coupling, but for the values that name the coupling", "program": "dft"}, "notes": ["The remaining notes are on the crystal's structure and ground state.", "A real form can lie above another if it is made at high pressure or temperature. DFT can also misrank two forms, as r²SCAN puts rutile above anatase, and hcp Co above bcc."], "values": {"band_gap_eV": 6.59, "gap_type": "direct", "valence_top_at": "Γ", "conduction_bottom_at": "Γ", "least_direct_gap_eV": 6.59, "band_gap_with_spin_orbit_eV": 6.59}, "structure": {"cell": {"a": 6.653, "b": 6.696, "c": 9.276, "alpha": 69.73, "beta": 83.48, "gamma": 75.99}, "sites": [["Ca", "2i", 0.0741, 0.4214, 0.3354], ["Ca", "2i", 0.238, 0.2554, 0.0005], ["Ca", "2i", 0.41, 0.7677, 0.3524], ["Si", "2i", 0.0428, 0.0219, 0.6988], ["Si", "2i", 0.2704, 0.7736, 0.9845], ["Si", "2i", 0.3927, 0.661, 0.7062], ["O", "2i", 0.0431, 0.7305, 0.4035], ["O", "2i", 0.1281, 0.6001, 0.0603], ["O", "2i", 0.1364, 0.0044, 0.8628], ["O", "2i", 0.1399, 0.1106, 0.264], ["O", "2i", 0.2449, 0.9012, 0.6135], ["O", "2i", 0.2677, 0.471, 0.7431], ["O", "2i", 0.386, 0.8432, 0.0946], ["O", "2i", 0.4127, 0.3831, 0.4058], ["O", "2i", 0.4534, 0.6898, 0.8648]], "relaxed_in": "r²SCAN", "starting_structure": "a measured one from the Crystallography Open Database"}, "ground_state": {"method": "r²SCAN", "program": "dft", "energy_above_hull_meV_per_atom": 14, "band_gap_eV": 5.55, "magnetic_order": "none"}, "notes_on_the_results": {"notes": ["Spin–orbit coupling doesn't change the gap in r²SCAN on this structure, and so is taken not to change HSE06's.", "The remaining notes are on the crystal's structure and ground state.", "The crystal lies 14 meV per atom above another structure of this formula, a measured one (COD 9005777) in space group P-1 too but with its atoms arranged differently."], "on_the_method": {"known_error": "In our tests on 19 crystals other than halides to which it gave over 6 eV, HSE06 missed the measured gap, mostly an edge of absorption, by 0.65 eV on average, and was usually too narrow."}}, "run_times": {"this_property": ["HSE06 single point with band energies (30 atoms, 18 k-points, bands at 1 k-point): 61 s on 16 vCPUs (AMD EPYC).", "r²SCAN+SOC single point with band energies (30 atoms, 32 k-points, with a search for the band edges): 33 min on 16 vCPUs (AMD EPYC).", "Together these used 9.0 vCPU-hours.", "Of these, the runs added for a study of the band edges with spin–orbit coupling used 8.7 vCPU-hours."]}}